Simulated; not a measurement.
{"formula": "KIrF6", "space_group": "R-3", "property": "relaxed structure and formation energy", "method": {"name": "r²SCAN", "program": "our DFT code", "known_error": "On oxides and halides in our tests, it missed measured formation enthalpies by 0.07 eV per atom and volumes by 1% on average. Its competing phases and elements may have used one too. Put on one zero, their energies agreed within 0.13 meV per atom in nine of ten, but about one magnetic run in fifty ended in another state."}, "notes": ["A learned potential took the relaxation's first steps, and DFT finished it. No distortion of lower symmetry was looked for, except any that an order of spins or orbitals brings, so the crystal may be unstable against one.", "The values with spin–orbit coupling rest on a further run, with no atom moved and the spins started along c. All the others leave it out. In our tests on six compounds, our DFT code and VASP differed by 0.01 eV per atom on average in the coupling's effect on the formation energy.", "The hull is built from a list of measured and predicted phases of these elements, in the same method. Most of those were relaxed by a learned potential and then loosely by DFT, which in a few left the potential's cell as it was.", "In our tests the cohesive energies of 22 transition metals missed by 0.4 eV per atom on average, and a compound carries its elements' errors in proportion.", "The formation energy is relative to bcc K, fcc Ir and F₂ molecules.", "Our list of phases has no other structure of this formula, so none was compared.", "Its gap is called direct or indirect in the zone of the magnetic cell, which is twice as large as the crystal's primitive cell and folds its bands.", "The magnetic orders were compared without spin–orbit coupling, which is strong on Ir, and can change which is lowest.", "r²SCAN can choose the wrong magnetic order, or give one to a crystal that really has none."], "caution": "Some of these results are doubtful; see the notes after them.", "values": {"formation_energy_eV_per_atom": -2.139, "energy_above_hull_meV_per_atom": 0, "cohesive_energy_eV_per_atom": 3.8, "band_gap_eV": 0.48, "gap_is_direct": false, "least_direct_gap_eV": 0.5, "density_g_per_cm3": 4.91, "volume_Å3_per_atom": 14.58, "magnetic_order": "antiferromagnetic", "kind_of_order_is_decided_in_this_method": true, "net_moment_μB_per_formula_unit": 0.0, "formation_energy_with_spin_orbit_eV_per_atom": -2.165, "band_gap_with_spin_orbit_eV": 0.43, "dimensions_of_bonding": 3, "is_polar": false, "nearest_neighbours_Å": {"Ir–F": 1.89, "K–F": 2.84}, "neighbours": {"K": "12 F (6 at 2.84 and 6 at 2.96 Å) [KF₁₂ cuboctahedron]", "Ir": "6 F at 1.89 Å [IrF₆ octahedron]", "F": "1 Ir at 1.89 Å and 2 K at 2.84 and 2.96 Å"}, "shortest_distances_of_other_pairs_Å": {"K–Ir": 3.65}, "lowest_mixture_of_other_formulas": [{"formula": "K2IrF6", "space_group": "P-3m1", "share_of_atoms": 0.562, "formation_energy_eV_per_atom": -2.426, "structure_is_from": "the Materials Project"}, {"formula": "IrF6", "space_group": "Pnma", "share_of_atoms": 0.438, "formation_energy_eV_per_atom": -1.634, "structure_is_from": "the Materials Project"}], "energy_above_that_mixture_meV_per_atom": -60}, "structure": {"cell": {"a": 7.437, "c": 7.307}, "sites": [["K", "3a", 0, 0, 0], ["Ir", "3b", 0, 0, 0.5], ["F", "18f", 0.0632, 0.2295, 0.6524]], "relaxed_in": "r²SCAN", "before_relaxation": {"source": "a calculated one from the Materials Cloud three-dimensional crystals database, as copied in the data set Massive Atomic Diversity", "space_group": "R-3", "cell": {"a": 7.503, "c": 7.389}, "sites": [["K", "3a", 0, 0, 0], ["Ir", "3b", 0, 0, 0.5], ["F", "18f", 0.0715, 0.2295, 0.652]]}}, "notes_on_the_results": {"notes": ["In its magnetic order, a distortion strains the crystal by up to 1.6% and shifts atoms by up to 0.04 Å, which is averaged out in the structure that is given. Before that averaging, Ir has 6 F (2 at 1.88, 2 at 1.89 and 2 at 1.91 Å).", "Without a U, the gap in r²SCAN of a compound with moments on an open d shell can be several times too narrow.", "By the formula's charges, its Ir has four 5d electrons, and in an octahedron spin–orbit coupling usually leaves such an ion with no moment (J = 0). So the real crystal may well have no moments on Ir, and no order of them. In our tests K₂OsBr₆ and Ba₂YIrO₆ kept their moments even with the coupling, though both are really non-magnetic (Warzanowski et al., doi:10.1103/PhysRevB.108.125120, 2023; and Hammerath et al., arXiv:1707.06027, 2017)."]}, "run_times": {"relaxation_and_ground_state": ["Our DFT code, r²SCAN single point, 8 runs: from 6 s (8 atoms, 160 k-points, spin-polarised, light settings) to 11 s (8 atoms, 432 k-points, spin-polarised) on 4 vCPUs (AMD EPYC), summing to 61 s.", "Our DFT code, r²SCAN single point, 8 runs (spin-polarised): from 6 s (16 atoms, 48 k-points) to 18 s (16 atoms, 160 k-points) on 16 vCPUs, summing to 86 s.", "Our DFT code, r²SCAN relaxation, 2 runs (160 k-points, spin-polarised): 7 s (8 atoms, 5 steps) and 54 s (16 atoms, 15 steps) on 16 vCPUs (AMD EPYC).", "Our DFT code, r²SCAN single point with band energies, 2 runs (16 atoms, 160 k-points, spin-polarised): 16 s (bands at 83 k-points) and 39 s (bands at 302 k-points) on 16 vCPUs (AMD EPYC).", "Our DFT code, r²SCAN+SOC single point with band energies (16 atoms, 48 k-points, bands at 14 k-points): 1.7 min on 16 vCPUs (AMD EPYC).", "Together these used 85 vCPU-minutes."]}}